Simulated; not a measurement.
{"formula": "YSc3(BO3)4", "space_group": "P-1", "property": "electronic permittivity and Born charges", "method": {"name": "HSE06 perturbation theory, with the ions held, on the structure from r²SCAN", "program": "dft", "known_error": "In our tests of HSE06 on 19 crystals without moments, the electronic permittivity was typically 2% from the measured one, and at worst 35% too low."}, "notes": ["The indices and the reflectance, at normal incidence, hold well below the gap and above the vibrations, and the polarisability is by Clausius and Mossotti's relation. A single permittivity is a mean over directions, and the single index and the reflectance follow from the mean electronic permittivity. The principal indices are listed lowest first, and the birefringence is their spread.", "Tensors have x along a and y in the plane of a and b, and a Born tensor is that of the atom at its site's listed position, with a row for each direction of the field. An element's sites are numbered in the structure's order.", "The structure's stability wasn't tested in HSE06.", "The remaining notes are on the crystal's structure and ground state.", "The gap in r²SCAN is typically 20 to 30% too narrow, by our tests."], "structure": {"cell": {"a": 4.812, "b": 5.901, "c": 7.639, "alpha": 105.11, "beta": 90.13, "gamma": 90.04}, "sites": [["Y", "1a", 0, 0, 0], ["Sc", "1b", 0, 0, 0.5], ["Sc", "1e", 0.5, 0.5, 0], ["Sc", "1h", 0.5, 0.5, 0.5], ["B", "2i", 0.0025, 0.4933, 0.7461], ["B", "2i", 0.4973, 0.9966, 0.2588], ["O", "2i", 0.1436, 0.3534, 0.6007], ["O", "2i", 0.1512, 0.6267, 0.8909], ["O", "2i", 0.2124, 0.997, 0.2637], ["O", "2i", 0.2847, 0.4955, 0.2509], ["O", "2i", 0.3513, 0.8536, 0.6061], ["O", "2i", 0.3721, 0.1506, 0.8874]], "relaxed_in": "r²SCAN", "starting_structure": "a guess, made by putting other elements into another crystal's structure, and relaxing or resizing it with learned potentials"}, "values": {"electronic_permittivity": 3.31, "refractive_index": 1.82, "principal_refractive_indices": [1.764, 1.846, 1.847], "birefringence": 0.083, "reflectance_below_the_gap": 0.085, "electronic_polarisability_Å3_per_formula_unit": 21.8, "electronic_permittivity_tensor": [[3.41, 0, 0], [0, 3.18, 0.12], [0, 0.12, 3.35]], "born_charges_e": [{"site": "Y", "mean": 3.96, "tensor": [[3.85, 0, -0.01], [-0.05, 4.04, -0.09], [-0.04, -0.08, 4.0]]}, {"site": "Sc1", "mean": 3.9, "tensor": [[3.89, 0.02, -0.19], [0.08, 3.94, -0.07], [-0.03, -0.06, 3.86]]}, {"site": "Sc2", "mean": 3.91, "tensor": [[3.88, -0.13, 0], [0.01, 3.91, 0.03], [0.24, 0.02, 3.93]]}, {"site": "Sc3", "mean": 3.92, "tensor": [[3.91, 0.06, 0.14], [-0.02, 4.0, -0.06], [-0.08, -0.07, 3.85]]}, {"site": "B1", "mean": 2.28, "tensor": [[3.03, -0.05, 0.03], [-0.1, 1.23, 0.81], [0.05, 0.84, 2.56]]}, {"site": "B2", "mean": 2.27, "tensor": [[2.95, 0.07, 0.01], [0.07, 1.39, 0.97], [-0.1, 0.94, 2.48]]}, {"site": "O1", "mean": -2.05, "tensor": [[-2.08, -0.31, 0.54], [-0.28, -2.04, -0.49], [0.55, -0.5, -2.04]]}, {"site": "O2", "mean": -2.08, "tensor": [[-2.18, 0.31, -0.63], [0.29, -1.94, -0.45], [-0.67, -0.45, -2.12]]}, {"site": "O3", "mean": -2.08, "tensor": [[-2.71, -0.04, 0.15], [-0.03, -1.2, 0.21], [0.14, 0.23, -2.31]]}, {"site": "O4", "mean": -2.05, "tensor": [[-2.71, 0.04, -0.03], [0.06, -1.19, 0.19], [-0.04, 0.21, -2.26]]}, {"site": "O5", "mean": -2.05, "tensor": [[-2.07, 0.24, -0.56], [0.22, -2.1, -0.55], [-0.5, -0.54, -1.98]]}, {"site": "O6", "mean": -2.08, "tensor": [[-1.99, -0.24, 0.52], [-0.25, -2.09, -0.6], [0.51, -0.63, -2.15]]}]}, "ground_state": {"method": "r²SCAN", "program": "dft", "energy_above_hull_meV_per_atom": 14, "magnetic_order": "none"}, "run_times": {"this_property": ["HSE06 single point (20 atoms, 18 k-points): 12 s on 16 vCPUs (AMD EPYC).", "HSE06 DFPT permittivity and Born charges with their ground state (20 atoms, 18 k-points, further k-points of its own for the field's response): 51 s on 16 vCPUs (AMD EPYC).", "Together these used 17 vCPU-minutes."]}}